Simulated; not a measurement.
{"formula": "InSbS4", "space_group": "P2/m", "property": "Mössbauer parameters", "of": {"nucleus": "121Sb"}, "method": {"name": "r²SCAN+rVV10", "program": "dft", "known_error": "In our tests its isomer shifts missed 16 measured ones by 0.5 mm/s on average, and its quadrupole couplings missed 83 measured ones of various elements, three of them Sb's, by 10% in the median."}, "notes": ["The parameters are for atoms at rest. Velocities are for the γ ray of 37.13 keV. The coupling is eQVzz, for the ground level's tabulated quadrupole moment Q of −543 mb (Stone, IAEA, INDC(NDS)-0833, 2021).", "The isomer shift is against InSb, from the density at the nucleus by a straight line that is fitted to the measured shifts of 16 sites. In our tests that line put InSb itself at +0.47 mm/s, and not at zero. How well it ranks similar crystals hasn't been tested.", "Spin–orbit coupling is left out, which can move the gradients at and beside In and Sb. In our tests it moved some heavy elements' by next to nothing, and Bi's in Bi₂Se₃ by over half.", "The remaining notes are on the crystal's structure and ground state.", "Without spin–orbit coupling, a narrow gap in r²SCAN+rVV10 of a compound of Sb, Te, Hg or Tl can be too wide as well as too narrow."], "values": {"sites": {"Sb": {"isomer_shift_mm_per_s": 2.64, "quadrupole_coupling_mm_per_s": 2.82, "Vzz_1e21_V_per_m2": -6.42, "asymmetry": 0.15, "Vzz_axis": "towards a neighbouring S"}}}, "structure": {"cell": {"a": 6.381, "b": 3.666, "c": 5.909, "beta": 89.8}, "sites": [["In", "1a", 0, 0, 0], ["Sb", "1e", 0.5, 0.5, 0], ["S", "2m", 0.3423, 0, 0.251], ["S", "2n", 0.1817, 0.5, 0.7544]], "relaxed_in": "r²SCAN+rVV10", "starting_structure": "a calculated one from the Alexandria database"}, "ground_state": {"method": "r²SCAN+rVV10", "program": "dft", "energy_above_hull_meV_per_atom": 66, "magnetic_order": "none"}, "notes_on_the_results": {"notes": ["By Löwdin's projections, Sb's valence shell holds 1.40 s and 2.46 p electrons, of which the p orbital along the axis of Vzz holds 0.83 electrons, and the two across it 0.82 each on average. These counts move charge from anions to cations, so they compare only between sites with like neighbours, and to about 0.03 electron. In our tests an imbalance of under 0.2 electron followed the gradient poorly. In a few test crystals an s electron was worth about −19 mm/s of shift, and a p electron +1."]}, "run_times": {"this_property": ["r²SCAN+rVV10 single point with electric field gradients (6 atoms, 280 k-points): 10 s on 4 vCPUs (AMD EPYC).", "r²SCAN+rVV10 single point (6 atoms, 280 k-points): 13 s on 4 vCPUs (AMD EPYC).", "Together these used 92 vCPU-seconds."]}}